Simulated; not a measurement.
{"formula": "LaLuO3", "space_group": "Pnma", "property": "Raman spectrum", "method": {"name": "harmonic modes at Γ, from force constants, Born charges and Raman tensors by perturbation theory in r²SCAN, with Placzek's formula for a powder's areas at 532 nm and 300 K, off resonance", "program": "The DFT code, with our own scripts for the modes, their symmetries and their areas", "known_error": "In our tests on 40 insulators, half of 110 measured Raman lines were met within 1.4%, and nine in ten within 7%; the line of largest area was the one that is measured strongest in 8 of 10 crystals (whose spectra we took from memory), and no efficiency was set against a measured one."}, "notes": ["Strongest means of largest area. Widths aren't calculated, and a narrow line may stand taller.", "The remaining notes are on the crystal's structure and ground state.", "The gap in r²SCAN is typically 20 to 30% too narrow, by our tests."], "structure": {"cell": {"a": 6.009, "b": 8.373, "c": 5.818}, "sites": [["La", "4c", 0.0491, 0.25, 0.4856], ["Lu", "4a", 0, 0, 0], ["O", "4c", 0.4498, 0.25, 0.62], ["O", "8d", 0.1963, 0.5637, 0.6947]], "relaxed_in": "r²SCAN", "starting_structure": "a calculated one from the Materials Project"}, "values": {"lines_allowed_by_symmetry": 24, "strongest_line_cm-1": 370, "strongest_line_percent_of_area": 15, "strongest_line_efficiency_1e-9_per_cm_per_sr": 69, "total_efficiency_1e-9_per_cm_per_sr": 460, "lines": [{"frequency_cm-1": 101, "symmetry": "B3g", "area_percent_of_strongest": 21, "kinetic_energy_and_motion": "La 85%, O 15%"}, {"frequency_cm-1": 103, "symmetry": "Ag", "area_percent_of_strongest": 17, "kinetic_energy_and_motion": "La 91%"}, {"frequency_cm-1": 112, "symmetry": "B2g", "area_percent_of_strongest": 1, "kinetic_energy_and_motion": "La 98%"}, {"frequency_cm-1": 112, "symmetry": "Ag", "area_percent_of_strongest": 20, "kinetic_energy_and_motion": "La 67%, O 33%"}, {"frequency_cm-1": 117, "symmetry": "B1g", "area_percent_of_strongest": 9, "kinetic_energy_and_motion": "La 56%, O 44%"}, {"frequency_cm-1": 146, "symmetry": "B2g", "area_percent_of_strongest": 17, "kinetic_energy_and_motion": "La 97%"}, {"frequency_cm-1": 172, "symmetry": "B1g", "area_percent_of_strongest": 75, "kinetic_energy_and_motion": "O 67%, La 33%"}, {"frequency_cm-1": 207, "symmetry": "Ag", "area_percent_of_strongest": 41, "kinetic_energy_and_motion": "O 59%, La 41%"}, {"frequency_cm-1": 241, "symmetry": "B2g", "area_percent_of_strongest": 48, "kinetic_energy_and_motion": "O 98%"}, {"frequency_cm-1": 260, "symmetry": "B3g", "area_percent_of_strongest": "<1", "kinetic_energy_and_motion": "O 85%, La 15%"}, {"frequency_cm-1": 264, "symmetry": "Ag", "area_percent_of_strongest": 67, "kinetic_energy_and_motion": "O 100%"}, {"frequency_cm-1": 318, "symmetry": "B2g", "area_percent_of_strongest": 20, "kinetic_energy_and_motion": "O 99%"}, {"frequency_cm-1": 351, "symmetry": "B1g", "area_percent_of_strongest": 24, "kinetic_energy_and_motion": "O 92%"}, {"frequency_cm-1": 370, "symmetry": "Ag", "area_percent_of_strongest": 100, "kinetic_energy_and_motion": "O 99%"}, {"frequency_cm-1": 387, "symmetry": "B2g", "area_percent_of_strongest": 27, "kinetic_energy_and_motion": "O 99%"}, {"frequency_cm-1": 390, "symmetry": "B3g", "area_percent_of_strongest": 51, "kinetic_energy_and_motion": "O 100%"}, {"frequency_cm-1": 403, "symmetry": "Ag", "area_percent_of_strongest": 51, "kinetic_energy_and_motion": "O 100%"}, {"frequency_cm-1": 476, "symmetry": "B3g", "area_percent_of_strongest": 31, "kinetic_energy_and_motion": "O 100%; stretches Lu–O"}, {"frequency_cm-1": 491, "symmetry": "B2g", "area_percent_of_strongest": 8, "kinetic_energy_and_motion": "O 100%"}, {"frequency_cm-1": 496, "symmetry": "B1g", "area_percent_of_strongest": 11, "kinetic_energy_and_motion": "O 100%; stretches Lu–O"}, {"frequency_cm-1": 500, "symmetry": "Ag", "area_percent_of_strongest": 15, "kinetic_energy_and_motion": "O 100%; stretches Lu–O"}, {"frequency_cm-1": 581, "symmetry": "B1g", "area_percent_of_strongest": 2, "kinetic_energy_and_motion": "O 97%; stretches Lu–O"}, {"frequency_cm-1": 628, "symmetry": "B2g", "area_percent_of_strongest": "<1", "kinetic_energy_and_motion": "O 100%; stretches Lu–O"}, {"frequency_cm-1": 633, "symmetry": "B3g", "area_percent_of_strongest": 2, "kinetic_energy_and_motion": "O 100%; stretches Lu–O"}], "optical_modes_by_where_symmetry_allows_them": {"Raman": "7Ag + 5B1g + 7B2g + 5B3g", "infrared": "9B1u + 7B2u + 9B3u", "neither Raman nor infrared": "8Au"}, "mean_electronic_permittivity": 4.36}, "ground_state": {"method": "r²SCAN", "program": "dft", "energy_above_hull_meV_per_atom": 0, "magnetic_order": "none"}, "notes_on_the_results": {"notes": ["A separate calculation of its harmonic spectrum, by frozen waves, found no imaginary mode at its own wavevectors."]}, "run_times": {"this_property": ["r²SCAN DFPT Γ-point phonons, permittivity and Born charges with their ground state (20 atoms, 36 k-points, further k-points of its own for the field's response): 2.8 min on 4 vCPUs (Intel Xeon 6975P-C).", "r²SCAN DFPT Raman tensors and χ⁽²⁾ with their ground state (20 atoms, 18 k-points, 48-point k-mesh for the density and further k-points of its own for the field's response): 87 s on 16 vCPUs (AMD EPYC).", "Together these used 34 vCPU-minutes."]}}